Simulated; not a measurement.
{"formula": "NbOI2", "space_group": "C2", "property": "Seebeck coefficient against doping and temperature", "of": {"carriers": "electrons"}, "method": {"name": "Boltzmann equation at a constant relaxation time, on r²SCAN's bands with spin–orbit coupling and without rVV10", "program": "The DFT code and BoltzTraP2 26.3.1", "known_error": "In our only tests with gaps over 1 eV in r²SCAN, on three oxides and TiCoSb, whose gaps reach 2.2 eV, it fell short of all 14 measured coefficients, typically by a third."}, "notes": ["BoltzTraP2 interpolated the bands from 325 k-points that symmetry leaves distinct, and misses further points near the edges by about 1 meV.", "Each mass is that of one parabolic band with as many electrons and the same conductivity or Seebeck coefficient. Those are of the electrons alone, and count the undoped crystal's own among them.", "While one sign of carrier conducts, the coefficient depends on how the relaxation time changes with energy, and not on its length. The second set of values has scattering in proportion to the density of states, which in doped crystals missed measurements by more, nearly always falling short, and sometimes had the wrong sign.", "The highest power factor is sought among the dopings of 10¹⁷ to 10²¹ per cm³ that give the coefficient the carriers' own sign, and leave the Fermi level within 0.5 eV of the gap.", "Doping only moves the Fermi level in the static crystal's bands, which is crude at 10²¹ per cm³. Phonon drag and polarons are left out, and whether the crystal can be so doped or so heated isn't calculated."], "caution": "Some of these results are doubtful; see the notes after them.", "values": {"net_doping_per_cm3": [1e+18, 1e+19, 1e+20, 1e+21], "seebeck_coefficient_microvolt_per_K": {"300 K": [-601, -404, -210, -41], "600 K": [-668, -470, -273, -88], "900 K": [-525, -504, -311, -123]}, "seebeck_coefficient_with_scattering_by_density_of_states_microvolt_per_K": {"300 K": [-541, -346, -173, -40], "600 K": [-640, -443, -250, -77], "900 K": [-592, -486, -291, -107]}, "seebeck_coefficient_by_axis_microvolt_per_K": {"best conducting": {"300 K": [-608, -410, -216, -55], "600 K": [-680, -482, -285, -99], "900 K": [-668, -521, -324, -133]}, "second": {"300 K": [-595, -397, -204, -3], "600 K": [-647, -449, -250, -56], "900 K": [-323, -470, -281, -90]}, "third": {"300 K": [-533, -335, -142, 46], "600 K": [-584, -389, -189, 16], "900 K": [376, -351, -219, -23]}}, "conductivity_over_relaxation_time_1e18_per_ohm_m_s": {"300 K": [0.031, 0.31, 3.1, 27], "600 K": [0.029, 0.29, 2.9, 26], "900 K": [0.047, 0.28, 2.7, 25]}, "conductivity_over_relaxation_time_by_axis_1e18_per_ohm_m_s": {"best conducting": {"300 K": [0.058, 0.58, 5.9, 59], "600 K": [0.059, 0.59, 5.9, 58], "900 K": [0.091, 0.59, 5.8, 57]}, "second": {"300 K": [0.033, 0.33, 3.3, 21], "600 K": [0.028, 0.28, 2.7, 18], "900 K": [0.046, 0.24, 2.3, 17]}, "third": {"300 K": [0.0026, 0.025, 0.21, 0.37], "600 K": [0.0013, 0.013, 0.12, 0.35], "900 K": [0.0041, 0.0087, 0.075, 0.31]}}, "undoped_seebeck_coefficient_microvolt_per_K": {"600 K": -467, "900 K": -366}, "undoped_seebeck_coefficient_with_scattering_by_density_of_states_microvolt_per_K": {"600 K": -728, "900 K": -544}, "undoped_seebeck_coefficient_by_axis_microvolt_per_K": {"best conducting": {"600 K": -973, "900 K": -687}, "second": {"600 K": -58, "900 K": -42}, "third": {"600 K": 742, "900 K": 575}}, "undoped_conductivity_over_relaxation_time_1e18_per_ohm_m_s": {"600 K": 0.00072, "900 K": 0.033}, "undoped_conductivity_over_relaxation_time_by_axis_1e18_per_ohm_m_s": {"best conducting": {"600 K": 0.0011, "900 K": 0.055}, "second": {"600 K": 0.00093, "900 K": 0.038}, "third": {"600 K": 0.00014, "900 K": 0.0055}}, "undoped_carriers_of_each_sign_per_cm3": {"600 K": 1.8e+16, "900 K": 9.2e+17}, "fermi_level_above_the_conduction_band_bottom_eV": {"300 K": [-0.11, -0.05, 0.02, 0.17], "600 K": [-0.28, -0.16, -0.03, 0.16], "900 K": [-0.43, -0.28, -0.1, 0.15]}, "conductivity_mass_in_electron_masses": {"300 K": [0.91, 0.9, 0.9, 1.1], "600 K": [0.96, 0.96, 0.97, 1.1], "900 K": [1.0, 1.0, 1.0, 1.1]}, "seebeck_mass_in_electron_masses": {"300 K": [2.3, 2.3, 2.3, 1.4], "600 K": [1.9, 1.9, 1.9, 1.6], "900 K": [1.7, 1.7, 1.7, 1.5]}, "highest_power_factor_over_relaxation_time_1e10_W_per_m_K2_s": {"300 K": 15, "600 K": 28, "900 K": 40}, "doping_at_that_power_factor_per_cm3": {"300 K": 2e+20, "600 K": 3e+20, "900 K": 5e+20}, "seebeck_coefficient_at_that_power_factor_microvolt_per_K": {"300 K": -161, "600 K": -172, "900 K": -170}, "gap_of_these_bands_eV": 1.01}, "structure": {"cell": {"a": 15.341, "b": 3.898, "c": 7.527, "beta": 105.36}, "sites": [["Nb", "4c", 0.0005, 0, 0.2924], ["O", "4c", 0.0008, 0.4703, 0.2877], ["I", "4c", 0.1275, 0.9622, 0.0677], ["I", "4c", 0.1546, 0.9665, 0.5856]], "relaxed_in": "r²SCAN+rVV10", "starting_structure": "a calculated one from the Materials Project"}, "ground_state": {"method": "r²SCAN+rVV10", "program": "dft", "energy_above_hull_meV_per_atom": 0, "magnetic_order": "none"}, "notes_on_the_results": {"notes": ["The undoped crystal's own electrons and holes change the coefficient by 10 μV/K or more up to 10¹⁸ per cm³ at 900 K, and the second set's often at heavier doping and lower temperature too. Those values hang on the gap, and on giving electrons and holes the same relaxation time. r²SCAN usually makes a gap too narrow. HSE06 gives these bands a gap of 1.61 eV.", "The bands have a gap of 1.01 eV, against a gap of 1.06 eV without spin–orbit coupling.", "Within 0.3 eV of their bottom, the conduction bands have minima at the zone-boundary point k = (1, 0, −0.5) (one valley), at Γ (one valley, 0.03 eV higher) and at a point near k = (0.73, 0, −0.22) (2 valleys, 0.23 eV higher). Here k is in the reciprocal axes of the conventional cell. Valleys with a barrier of under 15 meV between them count as one.", "The undoped values hang on the gap, and the coefficient above all on the assumption that electrons and holes have the same relaxation time. At 600 K they hold only for a perfect crystal, since a real one's defects can outnumber so few carriers. At 300 K the gap is too wide for the sums to give them.", "The values without an axis are for grains of all orientations side by side. In so low a symmetry the axes are the conductivity's principal ones, which are found anew at each doping and temperature. It can conduct under 5% as well along the third as it does at best, so the coefficient there is of little use, and a few carriers of the other sign can set it.", "The remaining notes are on the crystal's structure and ground state.", "At its size, the gap in r²SCAN+rVV10 is typically 20 to 40% too narrow, by our tests, and can be under half the real one."]}, "run_times": {"this_property": ["r²SCAN single point, 2 runs (8 atoms): 10 s (48 k-points) and 25 s (200 k-points) on 4 vCPUs (AMD EPYC).", "r²SCAN single point with band energies, 3 runs (8 atoms, 48 k-points): from 15 s (bands at 10 k-points) to 37 s (bands at 109 k-points) on 4 vCPUs (AMD EPYC), summing to 76 s.", "r²SCAN+SOC single point with band energies, 3 runs (8 atoms, 48 k-points): from 20 s (bands at 58 k-points) to 46 s (bands at 213 k-points) on 16 vCPUs (AMD EPYC), summing to 98 s.", "BoltzTraP2, band interpolation and Boltzmann transport (8 atoms, 20 bands, 325 irreducible k-points): 6 s on 4 vCPUs (AMD EPYC).", "BoltzTraP2, band interpolation and search for valleys (8 atoms, 20 bands, 325 irreducible k-points): 4 s on 4 vCPUs (AMD EPYC).", "Together these used 34 vCPU-minutes."]}}